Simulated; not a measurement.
{"formula": "SrGa4O7", "space_group": "C2/c", "property": "vacancy", "of": {"defect": "Sr vacancy", "charge": 0}, "method": {"name": "r²SCAN supercell, relaxed in a fixed cell", "program": "dft", "known_error": "In 25 pure metals the vacancy's energy was 0.3 eV from the measured one on average and up to 1.1 eV off, and five vacancies other than O's in compounds with a gap were 0.2 to 1.1 eV too low; no alloy or metallic compound was checked, and of magnetic compounds only two oxides, whose O vacancies were 0.3 and 0.9 eV too high."}, "notes": ["It is in a supercell of 96 atoms that repeats every 10.8 Å.", "In the compound the chemical potential of Sr is at most its element's, and wherever it is lower, the vacancy costs less by as much.", "Only the neutral defect was calculated, though in a crystal with a gap a charged one may cost less.", "The remaining notes are on the crystal's structure and ground state.", "The gap in r²SCAN is typically 20 to 30% too narrow, by our tests."], "caution": "Some of these results are doubtful; see the notes after them.", "values": {"formation_energy_with_its_atom_put_in_its_element_eV": 11.18, "the_same_with_no_atom_moved_eV": 12.06, "element_as": "fcc Sr (space group Fm-3m, ferromagnetic in r²SCAN, unlike the real metal; the moments lower that metal by about 8 meV per Sr atom)", "change_of_net_moment_muB": null}, "structure": {"cell": {"a": 13.488, "b": 9.215, "c": 5.713, "beta": 105.82}, "sites": [["Sr", "4e", 0, 0.1867, 0.25], ["Ga", "8f", 0.1195, 0.4396, 0.7596], ["Ga", "8f", 0.1684, 0.0881, 0.797], ["O", "4e", 0, 0.4651, 0.25], ["O", "8f", 0.1162, 0.0455, 0.0528], ["O", "8f", 0.1205, 0.2576, 0.6466], ["O", "8f", 0.1887, 0.4375, 0.0947]], "relaxed_in": "r²SCAN", "starting_structure": "a measured one from the Crystallography Open Database"}, "ground_state": {"method": "r²SCAN", "program": "dft", "energy_above_hull_meV_per_atom": 4, "magnetic_order": "none"}, "notes_on_the_results": {"notes": ["Relaxing moves the nearest atoms: 7 O by 0.12 to 0.25 Å outwards.", "It has no moment. A state with 2.0 μB lies 0.38 eV lower in this cell. It was set aside, since it lies higher once each has its estimated correction for band filling. That estimate is rough for such a vacancy, so its moment is unsure. The crystal's gap in r²SCAN is 3.21 eV, and the vacancy leaves 2.0 holes in the valence band or near it. Electrons or holes crowd the band of so small a cell, and an estimate of that, 0.50 eV, has been taken off the energy. Even so, the vacancy's energy can lie 0.5 eV from a lone one's.", "Many real oxides, nitrides and halides trap a hole on one or two anions beside a cation's vacancy, and a functional without exact exchange tends to spread it. So such a vacancy's empty levels may lie much deeper in the gap, and nothing here shows that it is a shallow acceptor.", "A learned potential (PET-OMat) gave DFT its first guess, and found no other low minimum by pushing the atoms around this vacancy. Four further starting structures for DFT had a new bond between two of the vacancy's anions. Those gave no clearly lower form. Also relaxed: the same site from a starting structure with bonded anions, 1.93 eV higher (its largest move is O's 2.23 Å, its shortest new contact is O–O at 1.55 Å and its highest filled level lies about 0.3 eV above the valence band)."]}, "run_times": {"this_property": ["The learned potential PET-OMat, relaxations of a supercell with a vacancy (95 atoms, 1 defect position): 89 s on 16 vCPUs (AMD EPYC).", "r²SCAN relaxation in a fixed cell, 10 runs (5 k-points): from 40 s (96 atoms, 5 steps) to 2.2 min (95 atoms, spin-polarised, 7 steps) on 16 vCPUs (AMD EPYC), summing to 15 min.", "r²SCAN single point, 12 runs (95 atoms): from 29 s (5 k-points) to 72 s (5 k-points, spin-polarised) on 16 vCPUs (AMD EPYC), summing to 11 min.", "r²SCAN single point, 2 runs (24 atoms): 12 s (20 k-points) and 17 s (48 k-points) on 4 vCPUs (AMD EPYC).", "Together these used 7.5 vCPU-hours.", "Its runs, timed or not, include those on the perfect crystal, but not any shared ones behind its element's energy."]}}